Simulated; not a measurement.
{"formula": "Tl3ScPu2S6", "space_group": "C2/m", "property": "relaxed structure and formation energy", "method": {"name": "r²SCAN+rVV10", "program": "dft", "known_error": "On compounds of Pa to Cm in our tests, with or without rVV10, it missed over 50 measured formation enthalpies by 0.07 to 0.08 eV per atom and 147 volumes by 2.2% on average."}, "notes": ["A learned potential took the relaxation's first steps, and DFT finished it. No distortion of lower symmetry was looked for, except any that an order of spins or orbitals brings, so the crystal may be unstable against one.", "The values with spin–orbit coupling rest on a further run, with no atom moved and the spins started along c. All the others leave it out. With Pa to Cm we haven't tested the coupling's effect on the formation energy against measurement, and it can differ much between functionals and between programs.", "The hull is built from a list of measured and predicted phases of these elements, in the same method. Most of those were relaxed by a learned potential and then loosely by DFT, which in a few left the potential's cell as it was.", "In our tests the cohesive energies of 22 transition metals missed by 0.4 eV per atom on average, and a compound carries its elements' errors in proportion.", "In our tests the cohesive energies of Th to Cm missed by up to 1 eV per atom.", "Without spin–orbit coupling, which lowers free atoms of Tl, Pb, Bi and Po, the cohesive energy is too high.", "The density takes Pu's mass number as 244.", "A label such as Tl1 counts that element's sites, in the structure's order.", "Our list of phases has no other structure of this formula, so none was compared.", "A partly filled 5f shell has several states in r²SCAN, and a calculation can end in one that is up to 0.1 eV per atom above the lowest, with another gap and another ranking of the magnetic orders.", "The moments on plutonium are the spins alone, without the orbital moment, which opposes the spin and is usually as large or larger. The real moments on plutonium, and their order, may be quite different, or they may vanish. With five 5f electrons plutonium's real moment is about 1 μB at most, and with six it is zero, so a larger spin here doesn't mean a larger real moment.", "Plutonium has no stable isotope, so this crystal is radioactive.", "Its gap is called direct or indirect in the zone of the magnetic cell, which is 4 times as large as the crystal's primitive cell and folds its bands. r²SCAN puts the filled 5f levels of plutonium too high and the empty ones too low, so the real gap may be much wider than r²SCAN's.", "With spin–orbit coupling a gap in r²SCAN+rVV10 is usually too narrow, so it needn't be nearer the real one than the gap without.", "r²SCAN+rVV10 can choose the wrong magnetic order, or give one to a crystal that really has none."], "caution": "Some of these results are doubtful; see the notes after them.", "values": {"formation_energy_eV_per_atom": -1.537, "energy_above_hull_meV_per_atom": 9, "cohesive_energy_eV_per_atom": 4.63, "band_gap_eV": 0.83, "gap_is_direct": false, "least_direct_gap_eV": 0.85, "density_g_per_cm3": 7.25, "volume_Å3_per_atom": 25.55, "magnetic_order": "antiferromagnetic", "kind_of_order_is_decided_in_this_method": true, "net_moment_μB_per_formula_unit": 0.0, "formation_energy_with_spin_orbit_eV_per_atom": -1.49, "band_gap_with_spin_orbit_eV": 0.68, "dimensions_of_bonding": 3, "is_polar": false, "nearest_neighbours_Å": {"Sc–S": 2.62, "Pu–S": 2.78, "Tl–S": 3.17}, "neighbours": {"Tl1": "6 S (4 at 3.18 and 2 at 3.28 Å) [TlS₆ octahedron, angles 73 to 107°]", "Tl2": "6 S (2 at 3.17, 2 at 3.18 and 2 at 3.29 Å) [TlS₆ octahedron, angles 73 to 104°]", "Sc": "6 S (4 at 2.62 and 2 at 2.64 Å) [ScS₆ octahedron]", "Pu": "6 S (4 at 2.78 and 2 at 2.80 Å) [PuS₆ octahedron, angles 81 to 95°]", "S1": "1 Sc at 2.64 Å, 2 Pu at 2.80 Å and 3 Tl (2 at 3.17 and 1 at 3.28 Å)", "S2": "1 Sc at 2.62 Å, 2 Pu at 2.78 Å and 3 Tl (2 at 3.18 and 1 at 3.29 Å)"}, "shortest_distances_of_other_pairs_Å": {"Tl–Tl": 3.96, "Pu–Pu": 3.98, "Sc–Pu": 4.0}, "lowest_mixture_of_other_formulas": [{"formula": "TlPuS2", "space_group": "R-3m", "share_of_atoms": 0.667, "formation_energy_eV_per_atom": -1.515, "structure_is_from": "Alexandria"}, {"formula": "TlScS2", "space_group": "P6_3/mmc", "share_of_atoms": 0.333, "formation_energy_eV_per_atom": -1.608, "structure_is_from": "the Materials Project"}], "energy_above_that_mixture_meV_per_atom": 9}, "structure": {"cell": {"a": 6.937, "b": 11.973, "c": 7.73, "beta": 107.27}, "sites": [["Tl", "2a", 0, 0, 0], ["Tl", "4g", 0, 0.3304, 0], ["Sc", "2d", 0, 0.5, 0.5], ["Pu", "4h", 0, 0.1663, 0.5], ["S", "4i", 0.2516, 0, 0.7011], ["S", "8j", 0.223, 0.3424, 0.6959]], "relaxed_in": "r²SCAN+rVV10", "before_relaxation": {"source": "a calculated one from the Alexandria database", "space_group": "C2/m", "cell": {"a": 6.917, "b": 11.964, "c": 7.819, "beta": 107.1}, "sites": [["Tl", "2a", 0, 0, 0], ["Tl", "4g", 0, 0.3311, 0], ["Sc", "2d", 0, 0.5, 0.5], ["Pu", "4h", 0, 0.1665, 0.5], ["S", "4i", 0.2444, 0, 0.6951], ["S", "8j", 0.2241, 0.3399, 0.6918]]}}, "notes_on_the_results": {"notes": ["Through its 6 S, each Tl shares edges with 6 Tl, 2 Sc and 4 Pu, and corners with 2 Sc and 4 Pu. Through its 6 S, Sc shares edges with 6 Tl and 6 Pu, and corners with 6 Tl. Through its 6 S, Pu shares edges with 6 Tl, 3 Sc and 3 Pu, and corners with 6 Tl.", "The formation energy is relative to hcp Tl, hcp Sc (ferromagnetic in r²SCAN+rVV10, unlike the real metal; the moments lower that metal by about 40 meV per Sc atom), distorted δ-Pu (not its usual form, antiferromagnetic in r²SCAN+rVV10, unlike the real metal) and orthorhombic S₈.", "In its magnetic order, a distortion shifts atoms by up to 0.02 Å, which is averaged out in the structure that is given.", "Spin–orbit coupling changes the gap by at most a third, and on average narrows the direct gaps by under a third of the least one, so the bands are taken not to be inverted by it. Its band edges weren't searched for again with spin–orbit coupling, so its gap with that may be too wide."]}, "run_times": {"relaxation_and_ground_state": ["The learned potential PET-OMat, first guess at the structure, which DFT may not use (12 atoms): 9 s on 4 vCPUs (Intel Xeon).", "r²SCAN+rVV10 single point (12 atoms, 32 k-points, spin-polarised): 76 s on 4 vCPUs (Intel Xeon).", "r²SCAN+rVV10 single point, 15 runs (spin-polarised): from 20 s (12 atoms, 80 k-points, light settings) to 3.8 min (48 atoms, 24 k-points, light settings) on 16 vCPUs (Intel Xeon), summing to 14 min.", "r²SCAN+rVV10 relaxation, 7 runs (spin-polarised): from 72 s (12 atoms, 180 k-points, 2 steps) to 32 min (48 atoms, 16 k-points, 7 steps) on 16 vCPUs, summing to 71 min.", "r²SCAN+rVV10 relaxation (24 atoms, 36 k-points, spin-polarised, 9 steps): 26 min on 32 vCPUs (Intel Xeon).", "r²SCAN+rVV10 relaxation, with its SCF unconverged (24 atoms, 36 k-points, spin-polarised): 4.4 min on 16 vCPUs (Intel Xeon).", "r²SCAN+rVV10 single point with band energies, 2 runs (48 atoms, spin-polarised): 5.5 min (16 k-points, bands at 11 k-points) and 12 min (48 k-points, bands at 61 k-points) on 16 vCPUs (Intel Xeon).", "r²SCAN+rVV10 single point with band energies (48 atoms, 48 k-points, bands at 41 k-points, spin-polarised): 15 min on 32 vCPUs (Intel Xeon).", "r²SCAN+rVV10 single point with band energies, with its SCF unconverged (48 atoms, 48 k-points, bands at 41 k-points, spin-polarised): 8.8 min on 16 vCPUs (AMD EPYC).", "r²SCAN+rVV10+SOC single point with band energies (48 atoms, 16 k-points, bands at 11 k-points): 97 min on 16 vCPUs (Intel Xeon).", "Together these used 79 vCPU-hours."]}}